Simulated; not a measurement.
{"formula": "LaFe5As3", "space_group": "Cmcm", "property": "magnetic ground state among collinear orders", "method": {"name": "r²SCAN", "program": "dft", "known_error": "On metals of V to Ni other than oxides and halides in our tests, it told rightly whether a magnet has a net moment or is an antiferromagnet in 82 of 96, made strong magnets' net moments 14% too large on average, and gave moments to 13 of 22 that have no magnetic order. Its competing phases and elements may have used any of our builds. Put on one zero, their energies agreed within 0.13 meV per atom in nine of ten, but about one magnetic run in fifty ended in another state."}, "notes": ["The moments are spins alone, and a site's is that within a sphere whose radius is about 0.4 of its atom's shortest bond.", "A label such as Fe1 counts that element's sites, in the structure's order.", "Moments that are too large can reverse the polarisation's sign, as they do in iron.", "r²SCAN puts the magnetic metals Cr, Fe and Co too low in energy beside many of their compounds, so one that has been made can seem unstable, most of all where that element is among its competing phases.", "In our tests r²SCAN made most magnetic metals' net moments too large, a few by over half. A weak moment can be several times too large, and even a large one may not be real."], "caution": "Some of these results are doubtful; see the notes after them.", "values": {"magnetic_order": "ferromagnetic", "kind_of_order_is_decided_in_this_method": true, "net_moment_μB_per_formula_unit": 13.38, "magnetisation_T": 1.08, "site_moments_μB": {"La": -0.06, "Fe1": 2.7, "Fe2": 2.73, "Fe3": 2.82}, "spin_polarisation_at_fermi_level_percent": -39, "list_of_orders": [{"order": "parallel spins", "energy_meV_per_magnetic_atom": 0}, {"order": "spins opposed in none of the Fe1–Fe2 pairs at 2.42 Å, none of the Fe3–Fe3 pairs at 2.62 Å, none of the Fe2–Fe3 pairs at 2.65 Å and all of the Fe2–Fe2 pairs at 2.79 Å", "energy_meV_per_magnetic_atom": 34}, {"order": "spins opposed in none of the Fe1–Fe2 pairs at 2.42 Å, all of the Fe3–Fe3 pairs at 2.62 Å, none of the Fe2–Fe3 pairs at 2.65 Å and none of the Fe2–Fe2 pairs at 2.79 Å", "energy_meV_per_magnetic_atom": 40}, {"order": "spins opposed in all of the Fe1–Fe2 pairs at 2.42 Å, none of the Fe3–Fe3 pairs at 2.62 Å, none of the Fe2–Fe3 pairs at 2.65 Å and none of the Fe2–Fe2 pairs at 2.79 Å", "energy_meV_per_magnetic_atom": 113}]}, "structure": {"cell": {"a": 3.857, "b": 12.366, "c": 12.144}, "sites": [["La", "4c", 0, 0.1512, 0.25], ["Fe", "4a", 0, 0, 0], ["Fe", "8f", 0, 0.188, 0.554], ["Fe", "8f", 0, 0.4308, 0.142], ["As", "4c", 0, 0.8657, 0.25], ["As", "8f", 0, 0.3828, 0.5592]], "relaxed_in": "r²SCAN", "starting_structure": "a guess, made by putting other elements into a known structure and scaling its cell"}, "ground_state": {"method": "r²SCAN", "program": "dft", "energy_above_hull_meV_per_atom": 60}, "notes_on_the_results": {"notes": ["By their coarse meshes of k-points, the list's energies can be several meV off.", "The polarisation is averaged over about 0.1 eV, and is negative since it favours the minority spin.", "This is the lowest state found from 30 collinear starts. The list's distances and energies, per Fe, are from rougher runs with fewer k-points, on the structure relaxed from parallel spins. With the two compared states relaxed and with the full k-points, the best other state lies 13.5 meV per Fe higher. The list leaves out further states, from +61 up.", "The best other state, which lay at +34 meV per Fe in the rougher runs, has relaxed into a structure that differs from the ground state's by a strain of up to 2.3% and shifts of up to 0.12 Å. A start with parallel spins that is relaxed from there reaches no clearly lower form."]}}